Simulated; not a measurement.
{"material": "NbIr₃ on β-Ga₂O₃(100)", "family": "contacts to zinc oxide and gallium oxide", "design": {"semiconductor": "beta-Ga2O3", "face": "(100)", "contact": "NbIr3"}, "name": "NbIr₃ on β-Ga₂O₃(100)", "semiconductor": "beta-Ga2O3", "semiconductor_face": "(100)", "contact": "NbIr3", "contact_structure": "relaxed from COD 1538111", "contact_space_group": "Pm-3m", "spin": "none, so any magnetic order is left out", "terminating_element": null, "segregated_element": null, "method": "Periodic cells of alternating semiconductor and contact, each with two interfaces and its own orientation of the contact, which takes the strain. The learned potential PET-MAD chose each cell's endings and arrangement. The DFT code then relaxed all but the semiconductor's middle in r²SCAN (PAW, 480 eV). A barrier joins r²SCAN's Fermi level to the bulk's HSE06 band edges through the electrostatic potential in that middle. It and the interface energy are means of the cell's two interfaces. The interface energy is against the bulk semiconductor and the strained contact, whose strain energy is the learned potential's, at the chemical potentials given, which are in the middle of any range that is left free, and against the pure element for any added atoms. That with no reservoir has each cell at the potentials that favour it least, of those that the two crystals allow. A relaxation has settled once its forces are under 0.12 eV/Å and the next step promises under 0.03 eV, or once they are under 0.35 eV/Å and two steps have gained under 0.03 eV.", "check_against_measurements": {"summary": "This method failed its comparison with measurements on such contacts. Against published electron barriers of 28 contacts on ZnO and β-Ga₂O₃, it was 0.57 eV off (root mean square), and 0.28 eV too low on average. The difference between two contacts was 0.75 eV off, which is worse than the 0.25 eV of predicting none, as it makes barriers vary with the metal far more than measured ones do. Compounds and interface energies are unchecked. That comparison came before the search was made to favour stoichiometric faces, and a rerun of most of its cases was still worse than predicting none. The calculated gaps of ZnO and β-Ga₂O₃ are only 2.50 and 4.19 eV, against a measured 3.35 (as quoted in Allen's thesis, University of Canterbury, 2008) and 4.88 (as quoted by Mock et al., Physical Review B 96, 245205, 2017), so hole barriers are probably too low. So these values are this method's, and aren't known to be a real contact's.", "properties": {}}, "notes": ["every interface is clean and at 0 K; the search lets the outer 3 to 4 Å of each crystal mix, which for a reactive metal can take up most or all of the contact, as that may be only 11 Å thick", "the search is short and can miss the lowest arrangement, and the barriers have no image lowering or band bending", "the k-mesh is shifted to leave out the zone's centre, so states at a band's very edge aren't sampled; a negative barrier means that the Fermi level lies in the band, and its size is rough"], "caution": "Some of these results are doubtful; see the notes after them.", "electron_barrier_eV": 0.92, "hole_barrier_eV": 3.26, "hse06_band_gap_eV": 4.19, "interface_energy_J_per_m2": 1.0, "interface_energy_with_no_reservoir_J_per_m2": 3.3, "values_are": "means over the cells", "cells_without_a_result": 0, "barrier_standard_error_eV": 0.16, "barrier_standard_error_is": "from the 0.27 eV by which such a contact's cells usually scatter", "chemical_potentials_against_the_elements_eV": {"Ga": -2.61, "O": -1.74, "Nb": -1.35, "Ir": -0.45}, "cells": [{"contact_face": "(110)", "contact_strains_percent": [5.3, 3.9], "area_angstrom2": 70.6, "formula": "Ga68Ir47Nb20O111", "electron_barrier_eV": 0.95, "hole_barrier_eV": 3.24, "interface_energy_J_per_m2": 0.81, "rough_electron_barriers_at_the_semiconductors_upper_and_lower_faces_from_the_field_in_its_middle_eV": [1.13, 0.77], "k_mesh": [6, 2, 1], "largest_force_eV_per_angstrom": 0.111, "relaxation_settled": true, "thickest_mixed_layer_angstrom": 1.2, "contact_atoms": 67, "contact_atoms_over_3.6_angstrom_from_the_semiconductors": 40, "structure_from_the_learned_potential": {"lattice_angstrom": [[0.0, 5.808, 0.0], [-12.153, 0.0, 0.0], [-6.027, 1.269, 42.543]], "species": ["Ir", "Nb", "Nb", "Nb", "Ir", "Ir", "Ir", "Ir", "Ir", "Ir", "Ir", "Ir", "Ir", "Nb", "Ir", "Ir", "Nb", "O", "Nb", "Ga", "Ga", "O", "O", "Nb", "O", "O", "O", "O", "O", "O", "O", "O", "O", "Ga", "O", "Ga", "O", "O", "Ga", "Ga", "Ga", "Ga", "Ga", "Ga", "O", "O", "O", "O", "O", "O", "O", "O", "Ga", "Ga", "Ga", "Ga", "Ga", "Ga", "Ga", "Ga", "O", "O", "O", "O", "O", "O", "O", "O", "O", "O", "O", "O", "O", "O", "O", "O", "Ga", "Ga", "Ga", "Ga", "Ga", "Ga", "Ga", "Ga", "O", "O", "O", "O", "O", "O", "O", "O", "Ga", "Ga", "Ga", "Ga", "Ga", "Ga", "Ga", "Ga", "O", "O", "O", "O", "O", "O", "O", "O", "O", "O", "O", "O", "O", "O", "O", "O", "Ga", "Ga", "Ga", "Ga", "Ga", "Ga", "Ga", "Ga", "O", "O", "O", "O", "O", "O", "O", "O", "Ga", "Ga", "Ga", "Ga", "Ga", "Ga", "Ga", "Ga", "O", "O", "O", "O", "O", "O", "O", "O", "O", "O", "O", "O", "O", "O", "O", "O", "Ga", "Ga", "Ga", "Ga", "Ga", "Ga", "Ga", "Ga", "O", "O", "O", "O", "O", "O", "O", "O", "Ga", "Ga", "Ga", "Ga", "Ga", "O", "Ga", "O", "O", "Ga", "Ga", "O", "O", "O", "O", "O", "O", "O", "O", "O", "O", "Nb", "O", "O", "O", "Nb", "Ga", "Nb", "Ga", "Nb", "Ir", "Ir", "Ir", "Ir", "Ir", "Ir", "Ir", "Ir", "Nb", "Ir", "Ir", "Nb", "Ir", "Nb", "Ir", "Ir", "Ir", "Ir", "Ir", "Ir", "Nb", "Nb", "Nb", "Ir", "Ir", "Ir", "Ir", "Ir", "Ir", "Ir", "Ir", "Ir", "Nb", "Nb", "Nb", "Ir", "Ir", "Ir", "Ir", "Ir", "Ir", "Ir", "Ir", "Ir"], "cartesian_positions_angstrom": [[-8.774, 3.208, -17.375], [-0.642, 0.159, -17.327], [-4.704, 0.274, -17.289], [-8.826, 0.248, -17.268], [-0.622, 3.178, -17.24], [-4.725, 3.246, -17.246], [-6.722, 1.796, -15.962], [-10.774, 1.651, -15.957], [-2.774, 1.758, -15.922], [-2.626, 4.636, -15.868], [-10.746, 4.641, -15.825], [-6.763, 4.502, -15.786], [-4.683, 0.258, -14.795], [-8.914, 2.931, -14.797], [-0.823, 0.655, -14.773], [-8.628, 0.317, -14.673], [-4.537, 3.262, -14.496], [-0.542, 2.524, -13.68], [-1.551, 4.014, -13.512], [-6.607, 1.491, -13.504], [-10.619, 4.779, -13.162], [-0.239, 5.466, -13.023], [-3.26, 3.275, -12.963], [-7.314, 4.716, -12.911], [-8.845, 3.137, -12.884], [-6.01, 3.118, -12.791], [-9.079, 5.738, -12.625], [-6.046, 0.113, -12.333], [-10.745, 4.214, -11.201], [-1.536, 4.18, -11.164], [-10.676, 1.661, -11.0], [-1.539, 1.641, -10.986], [-4.498, 1.626, -10.866], [-9.121, 2.827, -10.858], [-7.602, 4.28, -10.892], [-3.076, 2.887, -10.774], [-7.556, 1.714, -10.895], [-4.527, 4.174, -10.754], [-0.043, 2.807, -10.739], [-5.959, 2.879, -10.696], [-10.648, 0.012, -10.123], [-1.523, -0.003, -10.12], [-4.541, 0.014, -9.988], [-7.588, 0.115, -9.951], [-12.157, -0.015, -9.077], [-9.17, 0.048, -9.038], [-2.975, 0.009, -8.999], [-6.07, 0.08, -8.953], [-9.145, 2.947, -8.926], [-0.006, 2.936, -8.871], [-2.999, 2.897, -8.838], [-6.084, 2.912, -8.805], [-7.632, 2.947, -7.837], [-4.534, 2.938, -7.817], [-10.629, 2.942, -7.837], [-1.511, 2.936, -7.791], [0.0, 5.752, -7.059], [-9.132, 5.764, -7.046], [-3.022, 5.747, -7.045], [-6.072, 5.746, -7.029], [-7.622, 4.562, -6.988], [-10.639, 4.55, -6.979], [-4.544, 4.55, -6.959], [-1.496, 4.544, -6.938], [-10.643, 1.345, -6.902], [-7.634, 1.35, -6.891], [-1.49, 1.331, -6.876], [-4.54, 1.338, -6.871], [-3.032, 0.157, -5.05], [0.014, 0.158, -5.053], [-9.122, 0.158, -5.054], [-6.088, 0.156, -5.058], [-3.038, 2.77, -4.931], [0.0, 2.77, -4.931], [-9.115, 2.77, -4.931], [-6.076, 2.77, -4.931], [-1.519, 1.561, -4.864], [-10.634, 1.561, -4.864], [-7.596, 1.561, -4.864], [-4.557, 1.561, -4.864], [-3.038, 4.38, -4.054], [0.0, 4.38, -4.054], [-9.115, 4.38, -4.054], [-6.076, 4.38, -4.054], [-1.519, 4.423, -3.02], [-10.634, 4.423, -3.02], [-7.596, 4.423, -3.02], [-4.557, 4.423, -3.02], [-1.519, 1.426, -2.931], [-10.634, 1.426, -2.931], [-7.596, 1.426, -2.931], [-4.557, 1.426, -2.931], [0.0, 1.469, -1.897], [-9.115, 1.469, -1.897], [-6.076, 1.469, -1.897], [-3.038, 1.469, -1.897], [-1.519, 4.288, -1.087], [-10.634, 4.288, -1.087], [-7.596, 4.288, -1.087], [-4.557, 4.288, -1.087], [0.0, 3.079, -1.02], [-9.115, 3.079, -1.02], [-6.076, 3.079, -1.02], [-3.038, 3.079, -1.02], [0.0, 5.69, -0.913], [-9.115, 5.69, -0.913], [-6.076, 5.69, -0.913], [-3.038, 5.69, -0.913], [-1.519, 4.504, 0.913], [-10.634, 4.504, 0.913], [-7.596, 4.504, 0.913], [-4.557, 4.504, 0.913], [-1.519, 1.308, 1.02], [-10.634, 1.308, 1.02], [-7.596, 1.308, 1.02], [-4.557, 1.308, 1.02], [0.0, 0.099, 1.087], [-9.115, 0.099, 1.087], [-6.076, 0.099, 1.087], [-3.038, 0.099, 1.087], [-1.519, 2.918, 1.897], [-10.634, 2.918, 1.897], [-7.596, 2.918, 1.897], [-4.557, 2.918, 1.897], [0.0, 2.961, 2.931], [-9.115, 2.961, 2.931], [-6.076, 2.961, 2.931], [-3.038, 2.961, 2.931], [0.0, 5.772, 3.02], [-9.115, 5.772, 3.02], [-6.076, 5.772, 3.02], [-3.038, 5.772, 3.02], [-10.634, 0.006, 4.054], [-7.596, 0.006, 4.054], [-4.557, 0.006, 4.054], [-1.519, 0.006, 4.054], [0.0, 2.826, 4.864], [-9.115, 2.826, 4.864], [-6.076, 2.826, 4.864], [-3.038, 2.826, 4.864], [-10.634, 1.616, 4.931], [-7.596, 1.616, 4.931], [-4.557, 1.616, 4.931], [-1.519, 1.616, 4.931], [-10.616, 4.23, 5.052], [-7.602, 4.231, 5.059], [-4.572, 4.23, 5.056], [-1.517, 4.229, 5.048], [-12.131, 3.055, 6.868], [-3.041, 3.049, 6.866], [-6.102, 3.041, 6.895], [-9.105, 3.036, 6.913], [-12.14, 5.652, 6.932], [-3.045, 5.637, 6.954], [-9.108, 5.66, 6.99], [-6.09, 5.645, 6.984], [-10.625, 4.452, 7.038], [-1.512, 4.45, 7.03], [-4.567, 4.441, 7.041], [-7.605, 4.443, 7.055], [-12.113, 1.452, 7.796], [-3.032, 1.447, 7.791], [-6.116, 1.449, 7.843], [-9.113, 1.45, 7.891], [-1.494, 1.488, 8.795], [-4.562, 1.48, 8.822], [-10.645, 1.436, 8.909], [-7.6, 1.416, 8.957], [-1.509, 4.352, 8.976], [-10.641, 4.382, 8.998], [-4.56, 4.311, 8.993], [-7.605, 4.373, 9.043], [-0.005, 4.345, 10.027], [-3.034, 4.419, 10.009], [-9.139, 4.389, 10.05], [-6.067, 4.308, 10.041], [-1.48, 1.45, 10.692], [-3.01, 0.264, 10.773], [-4.55, 1.456, 10.706], [-6.058, 2.674, 10.889], [-12.17, 2.729, 10.898], [-7.632, 1.605, 10.893], [-10.669, 1.564, 10.861], [-9.17, 2.761, 10.913], [-2.915, 2.769, 10.941], [-5.982, 0.049, 11.104], [-0.035, 0.116, 11.068], [-9.22, 0.157, 11.104], [-4.137, 4.207, 12.368], [-4.499, 1.478, 12.806], [-1.567, 1.537, 12.859], [-7.972, 4.325, 12.847], [-7.738, 1.359, 12.862], [-3.115, 2.834, 13.097], [-1.547, 4.398, 13.109], [-10.776, 1.386, 13.066], [-10.83, 4.602, 13.226], [-9.123, 5.651, 13.302], [-5.27, 5.533, 12.924], [-0.348, 0.07, 13.366], [-10.723, 2.892, 14.292], [-6.764, 1.745, 14.511], [-6.752, 4.465, 14.558], [-2.764, 4.775, 14.778], [-0.577, 0.218, 15.832], [-8.656, 0.232, 15.833], [-4.712, 3.106, 15.789], [-8.7, 3.027, 15.867], [-4.799, 0.128, 15.793], [-0.584, 3.003, 15.866], [-10.827, 4.498, 17.064], [-10.733, 1.542, 17.113], [-2.655, 1.567, 17.092], [-6.734, 4.527, 17.157], [-6.69, 1.63, 17.2], [-2.509, 4.372, 17.218], [-4.674, 0.138, 18.485], [-8.728, 0.113, 18.536], [-0.598, 0.101, 18.57], [-4.656, 2.999, 18.496], [-8.736, 3.019, 18.532], [-0.574, 2.966, 18.525], [-6.702, 1.548, 19.865], [-10.693, 1.549, 19.822], [-2.679, 1.561, 19.787], [-6.686, 4.466, 19.882], [-10.735, 4.464, 19.826], [-2.645, 4.479, 19.885], [-4.668, 3.01, 21.208], [-8.717, 3.032, 21.235], [-0.609, 3.0, 21.204], [-4.663, 0.109, 21.202], [-8.717, 0.093, 21.233], [-0.605, 0.102, 21.236], [-6.692, 4.455, 22.615], [-10.768, 4.448, 22.57], [-2.613, 4.436, 22.523], [-6.698, 1.57, 22.546], [-10.738, 1.562, 22.543], [-2.63, 1.557, 22.538], [-4.671, 0.096, 23.927], [-8.704, 0.099, 23.931], [-0.615, 0.108, 23.929], [-4.666, 3.005, 23.908], [-8.718, 3.043, 23.942], [-0.606, 3.025, 23.911]]}, "structure_relaxed_in_r2scan": {"lattice_angstrom": [[0.0, 5.808, 0.0], [-12.153, 0.0, 0.0], [-5.945, 1.321, 42.416]], "species": ["Ir", "Nb", "Nb", "Nb", "Ir", "Ir", "Ir", "Ir", "Ir", "Ir", "Ir", "Ir", "Ir", "Nb", "Ir", "Ir", "Nb", "O", "Nb", "Ga", "Ga", "O", "O", "Nb", "O", "O", "O", "O", "O", "O", "O", "O", "O", "Ga", "O", "Ga", "O", "O", "Ga", "Ga", "Ga", "Ga", "Ga", "Ga", "O", "O", "O", "O", "O", "O", "O", "O", "Ga", "Ga", "Ga", "Ga", "Ga", "Ga", "Ga", "Ga", "O", "O", "O", "O", "O", "O", "O", "O", "O", "O", "O", "O", "O", "O", "O", "O", "Ga", "Ga", "Ga", "Ga", "Ga", "Ga", "Ga", "Ga", "O", "O", "O", "O", "O", "O", "O", "O", "Ga", "Ga", "Ga", "Ga", "Ga", "Ga", "Ga", "Ga", "O", "O", "O", "O", "O", "O", "O", "O", "O", "O", "O", "O", "O", "O", "O", "O", "Ga", "Ga", "Ga", "Ga", "Ga", "Ga", "Ga", "Ga", "O", "O", "O", "O", "O", "O", "O", "O", "Ga", "Ga", "Ga", "Ga", "Ga", "Ga", "Ga", "Ga", "O", "O", "O", "O", "O", "O", "O", "O", "O", "O", "O", "O", "O", "O", "O", "O", "Ga", "Ga", "Ga", "Ga", "Ga", "Ga", "Ga", "Ga", "O", "O", "O", "O", "O", "O", "O", "O", "Ga", "Ga", "Ga", "Ga", "Ga", "O", "Ga", "O", "O", "Ga", "Ga", "O", "O", "O", "O", "O", "O", "O", "O", "O", "O", "Nb", "O", "O", "O", "Nb", "Ga", "Nb", "Ga", "Nb", "Ir", "Ir", "Ir", "Ir", "Ir", "Ir", "Ir", "Ir", "Nb", "Ir", "Ir", "Nb", "Ir", "Nb", "Ir", "Ir", "Ir", "Ir", "Ir", "Ir", "Nb", "Nb", "Nb", "Ir", "Ir", "Ir", "Ir", "Ir", "Ir", "Ir", "Ir", "Ir", "Nb", "Nb", "Nb", "Ir", "Ir", "Ir", "Ir", "Ir", "Ir", "Ir", "Ir", "Ir"], "cartesian_positions_angstrom": [[-8.921, 3.228, -17.285], [-0.814, 0.16, -17.245], [-4.912, 0.256, -17.196], [-8.957, 0.29, -17.189], [-0.793, 3.193, -17.188], [-4.873, 3.254, -17.138], [-6.844, 1.819, -15.812], [-10.93, 1.68, -15.892], [-2.996, 1.686, -15.844], [-2.837, 4.681, -15.774], [-10.916, 4.68, -15.748], [-6.892, 4.465, -15.687], [-4.823, 0.288, -14.619], [-9.098, 3.012, -14.753], [-1.007, 0.637, -14.685], [-8.835, 0.277, -14.668], [-4.601, 3.229, -14.374], [-0.631, 2.581, -13.624], [-1.597, 4.074, -13.451], [-7.017, 1.681, -13.348], [-10.681, 4.989, -13.13], [-0.318, 5.549, -12.915], [-3.296, 3.282, -12.859], [-7.41, 4.776, -12.935], [-8.767, 3.068, -12.816], [-6.032, 3.152, -12.718], [-9.064, 5.723, -12.373], [-5.971, 0.187, -12.743], [-10.783, 4.192, -11.165], [-1.555, 4.188, -11.114], [-10.692, 1.649, -10.962], [-1.555, 1.653, -10.94], [-4.532, 1.639, -10.835], [-9.128, 2.801, -10.88], [-7.521, 4.266, -10.862], [-3.1, 2.901, -10.804], [-7.526, 1.67, -10.943], [-4.531, 4.218, -10.714], [-0.053, 2.812, -10.739], [-5.965, 2.938, -10.708], [-10.642, -0.01, -10.12], [-1.522, 0.007, -10.1], [-4.541, 0.046, -9.945], [-7.591, 0.093, -9.95], [-12.151, -0.013, -9.054], [-9.165, 0.044, -9.021], [-2.971, 0.029, -8.964], [-6.084, 0.088, -8.92], [-9.128, 2.93, -8.939], [-0.007, 2.925, -8.858], [-3.006, 2.907, -8.835], [-6.086, 2.909, -8.798], [-7.627, 2.946, -7.838], [-4.536, 2.941, -7.824], [-10.622, 2.934, -7.856], [-1.517, 2.933, -7.799], [0.002, 5.744, -7.065], [-9.131, 5.759, -7.045], [-3.02, 5.743, -7.035], [-6.074, 5.743, -7.019], [-7.624, 4.554, -6.966], [-10.632, 4.54, -6.977], [-4.547, 4.549, -6.94], [-1.497, 4.538, -6.923], [-10.637, 1.341, -6.894], [-7.637, 1.349, -6.874], [-1.491, 1.328, -6.862], [-4.543, 1.339, -6.858], [-3.032, 0.164, -5.031], [0.017, 0.161, -5.042], [-9.123, 0.162, -5.039], [-6.088, 0.162, -5.04], [-3.038, 2.77, -4.931], [0.0, 2.77, -4.931], [-9.115, 2.77, -4.931], [-6.076, 2.77, -4.931], [-1.519, 1.561, -4.864], [-10.634, 1.561, -4.864], [-7.596, 1.561, -4.864], [-4.557, 1.561, -4.864], [-3.038, 4.38, -4.054], [0.0, 4.38, -4.054], [-9.115, 4.38, -4.054], [-6.076, 4.38, -4.054], [-1.519, 4.423, -3.02], [-10.634, 4.423, -3.02], [-7.596, 4.423, -3.02], [-4.557, 4.423, -3.02], [-1.519, 1.426, -2.931], [-10.634, 1.426, -2.931], [-7.596, 1.426, -2.931], [-4.557, 1.426, -2.931], [0.0, 1.469, -1.897], [-9.115, 1.469, -1.897], [-6.076, 1.469, -1.897], [-3.038, 1.469, -1.897], [-1.519, 4.288, -1.087], [-10.634, 4.288, -1.087], [-7.596, 4.288, -1.087], [-4.557, 4.288, -1.087], [0.0, 3.079, -1.02], [-9.115, 3.079, -1.02], [-6.076, 3.079, -1.02], [-3.038, 3.079, -1.02], [0.0, 5.69, -0.913], [-9.115, 5.69, -0.913], [-6.076, 5.69, -0.913], [-3.038, 5.69, -0.913], [-1.519, 4.504, 0.913], [-10.634, 4.504, 0.913], [-7.596, 4.504, 0.913], [-4.557, 4.504, 0.913], [-1.519, 1.308, 1.02], [-10.634, 1.308, 1.02], [-7.596, 1.308, 1.02], [-4.557, 1.308, 1.02], [0.0, 0.099, 1.087], [-9.115, 0.099, 1.087], [-6.076, 0.099, 1.087], [-3.038, 0.099, 1.087], [-1.519, 2.918, 1.897], [-10.634, 2.918, 1.897], [-7.596, 2.918, 1.897], [-4.557, 2.918, 1.897], [0.0, 2.961, 2.931], [-9.115, 2.961, 2.931], [-6.076, 2.961, 2.931], [-3.038, 2.961, 2.931], [0.0, 5.772, 3.02], [-9.115, 5.772, 3.02], [-6.076, 5.772, 3.02], [-3.038, 5.772, 3.02], [-10.634, 0.006, 4.054], [-7.596, 0.006, 4.054], [-4.557, 0.006, 4.054], [-1.519, 0.006, 4.054], [0.0, 2.826, 4.864], [-9.115, 2.826, 4.864], [-6.076, 2.826, 4.864], [-3.038, 2.826, 4.864], [-10.634, 1.616, 4.931], [-7.596, 1.616, 4.931], [-4.557, 1.616, 4.931], [-1.519, 1.616, 4.931], [-10.617, 4.225, 5.032], [-7.598, 4.225, 5.037], [-4.571, 4.223, 5.035], [-1.518, 4.222, 5.026], [-12.134, 3.059, 6.851], [-3.042, 3.045, 6.85], [-6.098, 3.041, 6.88], [-9.098, 3.042, 6.889], [-12.143, 5.661, 6.919], [-3.043, 5.64, 6.932], [-9.097, 5.668, 6.965], [-6.084, 5.648, 6.97], [-10.62, 4.463, 7.032], [-1.509, 4.451, 7.025], [-4.561, 4.439, 7.038], [-7.599, 4.445, 7.053], [-12.119, 1.458, 7.808], [-3.04, 1.442, 7.797], [-6.112, 1.447, 7.854], [-9.112, 1.455, 7.889], [-1.506, 1.497, 8.794], [-4.563, 1.474, 8.828], [-10.641, 1.452, 8.89], [-7.598, 1.431, 8.95], [-1.504, 4.339, 8.949], [-10.62, 4.385, 8.959], [-4.546, 4.295, 8.97], [-7.587, 4.373, 9.024], [0.014, 4.347, 9.994], [-3.017, 4.406, 9.995], [-9.129, 4.413, 10.035], [-6.053, 4.279, 10.028], [-1.469, 1.438, 10.703], [-3.003, 0.253, 10.732], [-4.539, 1.444, 10.733], [-6.064, 2.65, 10.879], [-12.168, 2.731, 10.839], [-7.683, 1.635, 10.905], [-10.677, 1.551, 10.876], [-9.191, 2.79, 10.895], [-2.994, 2.806, 10.994], [-5.865, -0.032, 11.123], [0.004, 0.118, 10.984], [-9.182, 0.191, 11.038], [-3.908, 4.343, 12.889], [-4.463, 1.501, 12.778], [-1.509, 1.445, 12.706], [-7.941, 4.37, 12.838], [-7.733, 1.342, 12.836], [-2.966, 2.669, 13.173], [-1.405, 4.315, 13.042], [-10.766, 1.351, 13.018], [-10.813, 4.558, 13.236], [-9.134, 5.645, 13.325], [-5.289, 5.581, 12.978], [-0.281, -0.009, 13.397], [-10.774, 2.857, 14.331], [-6.838, 1.762, 14.515], [-6.748, 4.402, 14.561], [-2.734, 4.718, 14.616], [-0.731, 0.305, 15.812], [-8.718, 0.237, 15.802], [-4.78, 3.106, 15.832], [-8.721, 3.01, 15.844], [-4.834, 0.112, 15.807], [-0.72, 2.981, 15.843], [-10.936, 4.56, 17.039], [-10.815, 1.569, 17.101], [-2.787, 1.627, 17.128], [-6.816, 4.575, 17.097], [-6.71, 1.622, 17.194], [-2.661, 4.487, 17.134], [-4.75, 0.22, 18.511], [-8.791, 0.178, 18.529], [-0.674, 0.102, 18.529], [-4.748, 3.013, 18.526], [-8.782, 3.04, 18.528], [-0.688, 3.083, 18.494], [-6.8, 1.606, 19.842], [-10.802, 1.612, 19.755], [-2.73, 1.614, 19.772], [-6.784, 4.512, 19.849], [-10.799, 4.501, 19.808], [-2.718, 4.514, 19.844], [-4.739, 3.124, 21.203], [-8.814, 3.065, 21.209], [-0.682, 3.066, 21.178], [-4.728, 0.102, 21.198], [-8.808, 0.149, 21.206], [-0.684, 0.161, 21.193], [-6.781, 4.51, 22.572], [-10.843, 4.508, 22.539], [-2.688, 4.487, 22.476], [-6.775, 1.613, 22.527], [-10.824, 1.629, 22.52], [-2.718, 1.606, 22.487], [-4.752, 0.186, 23.89], [-8.81, 0.147, 23.897], [-0.694, 0.178, 23.89], [-4.766, 3.027, 23.869], [-8.78, 3.1, 23.91], [-0.675, 3.072, 23.872]]}}, {"contact_face": "(100)", "contact_strains_percent": [-1.4, -5.8], "area_angstrom2": 70.6, "formula": "Ga69Ir46Nb20O113", "electron_barrier_eV": 0.98, "hole_barrier_eV": 3.21, "interface_energy_J_per_m2": 0.9, "rough_electron_barriers_at_the_semiconductors_upper_and_lower_faces_from_the_field_in_its_middle_eV": [0.61, 1.34], "k_mesh": [4, 4, 1], "largest_force_eV_per_angstrom": 0.162, "relaxation_settled": true, "thickest_mixed_layer_angstrom": 0.9, "contact_atoms": 66, "contact_atoms_over_3.6_angstrom_from_the_semiconductors": 40, "structure_from_the_learned_potential": {"lattice_angstrom": [[6.077, 5.808, 0.0], [-6.077, 5.808, 0.0], [-0.959, 2.16, 41.396]], "species": ["Ir", "Ir", "Ir", "Ir", "Ir", "Ir", "Ir", "Ir", "Ir", "Ir", "Ir", "Ga", "Ga", "O", "Nb", "Nb", "Nb", "Nb", "O", "O", "O", "O", "O", "O", "O", "O", "O", "O", "O", "O", "O", "O", "O", "Ga", "O", "Ga", "Ga", "Ga", "Ga", "Ga", "Ga", "Ga", "O", "O", "O", "O", "O", "O", "O", "O", "Ga", "Ga", "Ga", "Ga", "Ga", "Ga", "Ga", "Ga", "O", "O", "O", "O", "O", "O", "O", "O", "O", "O", "O", "O", "O", "O", "O", "O", "Ga", "Ga", "Ga", "Ga", "Ga", "Ga", "Ga", "Ga", "O", "O", "O", "O", "O", "O", "O", "O", "Ga", "Ga", "Ga", "Ga", "Ga", "Ga", "Ga", "Ga", "O", "O", "O", "O", "O", "O", "O", "O", "O", "O", "O", "O", "O", "O", "O", "O", "Ga", "Ga", "Ga", "Ga", "Ga", "Ga", "Ga", "Ga", "O", "O", "O", "O", "O", "O", "O", "O", "Ga", "Ga", "Ga", "Ga", "Ga", "Ga", "Ga", "Ga", "O", "O", "O", "O", "O", "O", "O", "O", "O", "O", "O", "O", "O", "O", "O", "O", "Ga", "Ga", "Ga", "Ga", "Ga", "Ga", "Ga", "Ga", "O", "O", "O", "O", "O", "O", "O", "O", "Ga", "Ga", "Ga", "Ga", "Ga", "O", "Ga", "O", "Ga", "O", "O", "O", "O", "Ga", "O", "O", "O", "O", "Ga", "O", "O", "Ga", "Nb", "Ga", "O", "O", "O", "O", "Nb", "Nb", "Nb", "Nb", "Ir", "Ir", "Nb", "Ir", "Ir", "Ir", "Ir", "Ir", "Ir", "Ir", "Ir", "Ir", "Ir", "Ir", "Ir", "Ir", "Nb", "Nb", "Nb", "Nb", "Nb", "Ir", "Ir", "Ir", "Ir", "Ir", "Ir", "Ir", "Ir", "Ir", "Ir", "Ir", "Ir", "Ir", "Ir", "Ir", "Nb", "Nb", "Nb", "Nb", "Nb", "Ir", "Ir", "Ir", "Ir", "Ir"], "cartesian_positions_angstrom": [[1.605, 7.033, -15.997], [-2.041, 8.245, -15.988], [-4.519, 7.016, -15.958], [-0.968, 5.827, -15.904], [-2.062, 2.316, -15.898], [5.215, 5.855, -15.895], [0.398, 3.565, -15.878], [-3.349, 4.64, -15.831], [2.765, 4.696, -15.783], [0.326, 9.365, -15.773], [-1.518, 3.988, -14.069], [0.213, 7.373, -13.97], [-3.091, 7.202, -13.917], [-1.394, 6.316, -13.872], [-1.5, 10.04, -13.672], [-1.474, 1.411, -13.355], [1.414, 4.334, -13.338], [-4.451, 4.43, -13.282], [-0.153, 11.458, -13.11], [3.364, 5.722, -13.085], [0.833, 5.966, -12.909], [3.038, 3.028, -12.863], [-3.012, 3.028, -12.846], [-0.033, 2.973, -12.815], [0.023, 8.844, -12.794], [-3.672, 5.957, -12.684], [-1.516, 1.54, -11.146], [1.551, 4.28, -11.084], [1.489, 10.08, -11.021], [-1.523, 10.003, -11.046], [-1.52, 7.407, -10.916], [1.556, 7.529, -10.852], [-1.519, 4.161, -10.825], [-3.008, 8.66, -10.788], [1.485, 1.739, -10.828], [-3.041, 2.956, -10.76], [-0.028, 8.655, -10.772], [-0.003, 2.957, -10.75], [4.558, 5.769, -10.074], [1.539, 5.876, -10.061], [-4.567, 5.887, -10.04], [-1.519, 5.81, -9.998], [3.06, 5.843, -9.023], [-0.024, 0.044, -9.018], [0.033, 5.835, -9.002], [-3.06, 5.846, -8.989], [3.047, 2.96, -8.868], [-3.028, 2.897, -8.85], [-0.01, 8.757, -8.86], [-0.009, 2.908, -8.845], [1.515, 8.741, -7.832], [1.527, 2.935, -7.831], [-1.522, 8.752, -7.813], [-1.52, 2.945, -7.801], [-0.003, 11.559, -7.047], [3.041, 5.751, -7.048], [0.011, 5.751, -7.046], [-3.047, 5.752, -7.04], [-4.563, 4.544, -6.967], [1.527, 4.544, -6.963], [-1.518, 4.561, -6.962], [4.558, 4.553, -6.95], [1.522, 7.146, -6.883], [-4.558, 7.149, -6.883], [-1.518, 7.15, -6.882], [4.557, 7.148, -6.873], [-3.039, 5.966, -5.051], [0.004, 0.158, -5.05], [0.001, 5.965, -5.052], [3.036, 5.966, -5.05], [-3.038, 8.578, -4.931], [0.0, 2.77, -4.931], [0.0, 8.578, -4.931], [3.038, 8.578, -4.931], [-1.519, 7.369, -4.864], [1.519, 1.561, -4.864], [1.519, 7.369, -4.864], [-1.519, 1.561, -4.864], [-3.038, 4.38, -4.054], [0.0, 10.188, -4.054], [0.0, 4.38, -4.054], [3.038, 4.38, -4.054], [-1.519, 4.423, -3.02], [-4.557, 4.423, -3.02], [1.519, 4.423, -3.02], [4.557, 4.423, -3.02], [-1.519, 7.234, -2.931], [-4.557, 7.234, -2.931], [1.519, 7.234, -2.931], [4.557, 7.234, -2.931], [0.0, 7.276, -1.897], [-3.038, 7.276, -1.897], [3.038, 7.276, -1.897], [0.0, 1.469, -1.897], [-1.519, 4.288, -1.087], [1.519, 10.096, -1.087], [1.519, 4.288, -1.087], [-1.519, 10.096, -1.087], [0.0, 3.079, -1.02], [-3.038, 3.079, -1.02], [3.038, 3.079, -1.02], [0.0, 8.886, -1.02], [0.0, 5.69, -0.913], [-3.038, 5.69, -0.913], [3.038, 5.69, -0.913], [0.0, 11.498, -0.913], [-1.519, 4.504, 0.913], [-4.557, 4.504, 0.913], [1.519, 4.504, 0.913], [4.557, 4.504, 0.913], [-1.519, 7.116, 1.02], [-4.557, 7.116, 1.02], [1.519, 7.116, 1.02], [4.557, 7.116, 1.02], [0.0, 5.907, 1.087], [-3.038, 5.907, 1.087], [3.038, 5.907, 1.087], [0.0, 0.099, 1.087], [-1.519, 2.918, 1.897], [1.519, 8.726, 1.897], [1.519, 2.918, 1.897], [-1.519, 8.726, 1.897], [0.0, 2.961, 2.931], [-3.038, 2.961, 2.931], [3.038, 2.961, 2.931], [0.0, 8.769, 2.931], [0.0, 5.772, 3.02], [-3.038, 5.772, 3.02], [3.038, 5.772, 3.02], [0.0, 11.58, 3.02], [1.519, 5.814, 4.054], [-1.519, 5.814, 4.054], [4.557, 5.814, 4.054], [-4.557, 5.814, 4.054], [0.0, 2.826, 4.864], [3.038, 8.634, 4.864], [-3.038, 8.634, 4.864], [0.0, 8.634, 4.864], [1.519, 1.616, 4.931], [-1.519, 1.616, 4.931], [-1.519, 7.424, 4.931], [1.519, 7.424, 4.931], [1.517, 4.236, 5.065], [-1.516, 4.233, 5.068], [-1.521, 10.048, 5.064], [1.521, 10.044, 5.064], [3.015, 3.048, 6.884], [0.013, 8.866, 6.882], [-3.021, 3.042, 6.898], [-0.009, 3.024, 6.899], [-3.032, 5.643, 7.003], [-0.009, 5.648, 6.998], [0.019, 11.494, 7.008], [3.024, 5.649, 7.048], [4.57, 4.471, 7.006], [-4.55, 4.45, 7.039], [1.493, 4.438, 7.041], [-1.513, 4.433, 7.063], [-3.058, 7.267, 7.825], [0.018, 7.272, 7.838], [3.061, 7.279, 7.882], [-0.014, 1.469, 7.91], [-1.536, 7.278, 8.843], [1.53, 7.314, 8.894], [-1.498, 10.189, 8.917], [1.532, 1.503, 8.964], [-1.519, 1.523, 9.0], [-4.514, 4.383, 9.005], [1.436, 4.234, 9.006], [-1.494, 4.226, 9.053], [3.024, 4.471, 9.846], [-0.001, 10.155, 9.975], [-3.019, 4.288, 10.038], [-0.011, 4.271, 10.149], [-1.4, 7.282, 10.727], [0.017, 8.549, 10.8], [-4.578, 7.061, 10.824], [2.94, 5.986, 10.868], [1.421, 7.202, 10.839], [-0.029, 5.918, 10.932], [-0.034, 0.122, 10.945], [-2.929, 5.916, 10.972], [-2.849, 8.785, 10.942], [4.497, 7.108, 10.946], [2.974, 8.639, 11.225], [-0.015, 2.729, 11.325], [-4.129, 7.347, 12.643], [-1.501, 7.451, 12.79], [-2.689, 9.0, 12.767], [1.176, 7.483, 12.831], [4.122, 7.074, 12.911], [2.797, 8.533, 13.194], [-2.713, 5.851, 13.27], [0.412, 2.472, 13.287], [-1.655, 4.19, 13.37], [-4.35, 4.81, 13.436], [4.461, 4.503, 13.6], [1.866, 3.813, 13.745], [0.1, 7.43, 14.404], [4.064, 6.208, 14.631], [-4.792, 4.971, 15.38], [-1.303, 3.98, 15.417], [-1.152, 9.554, 15.544], [-0.034, 1.618, 15.567], [2.319, 2.937, 15.569], [1.323, 5.506, 15.606], [2.401, 8.283, 15.634], [-2.421, 6.389, 15.644], [-3.057, 4.493, 17.403], [0.614, 3.433, 17.439], [3.071, 4.572, 17.492], [5.474, 5.655, 17.475], [0.594, 9.127, 17.509], [-0.614, 5.722, 17.513], [-4.272, 6.85, 17.51], [-1.799, 2.186, 17.55], [-1.82, 8.047, 17.595], [1.818, 6.842, 17.706], [2.457, 2.796, 19.479], [-4.902, 5.096, 19.468], [0.002, 7.434, 19.55], [-1.211, 3.958, 19.482], [3.653, 6.284, 19.548], [-1.217, 9.77, 19.557], [-2.449, 6.245, 19.515], [2.443, 8.623, 19.543], [1.21, 5.078, 19.567], [0.019, 1.642, 19.512], [-1.829, 8.015, 21.521], [-3.037, 4.536, 21.534], [1.829, 6.85, 21.524], [0.598, 3.365, 21.541], [5.486, 5.697, 21.527], [3.038, 4.522, 21.535], [-4.251, 6.856, 21.505], [0.619, 9.181, 21.531], [-0.608, 5.692, 21.526], [-1.817, 2.215, 21.511], [2.394, 2.775, 23.584], [-4.842, 5.126, 23.558], [-0.029, 7.444, 23.586], [-1.237, 3.977, 23.54], [3.664, 6.286, 23.534], [-1.213, 9.764, 23.526], [-2.423, 6.295, 23.509], [2.453, 8.577, 23.525], [1.218, 5.138, 23.543], [-0.017, 1.619, 23.541]]}, "structure_relaxed_in_r2scan": {"lattice_angstrom": [[6.077, 5.808, 0.0], [-6.077, 5.808, 0.0], [-0.929, 2.277, 41.379]], "species": ["Ir", "Ir", "Ir", "Ir", "Ir", "Ir", "Ir", "Ir", "Ir", "Ir", "Ir", "Ga", "Ga", "O", "Nb", "Nb", "Nb", "Nb", "O", "O", "O", "O", "O", "O", "O", "O", "O", "O", "O", "O", "O", "O", "O", "Ga", "O", "Ga", "Ga", "Ga", "Ga", "Ga", "Ga", "Ga", "O", "O", "O", "O", "O", "O", "O", "O", "Ga", "Ga", "Ga", "Ga", "Ga", "Ga", "Ga", "Ga", "O", "O", "O", "O", "O", "O", "O", "O", "O", "O", "O", "O", "O", "O", "O", "O", "Ga", "Ga", "Ga", "Ga", "Ga", "Ga", "Ga", "Ga", "O", "O", "O", "O", "O", "O", "O", "O", "Ga", "Ga", "Ga", "Ga", "Ga", "Ga", "Ga", "Ga", "O", "O", "O", "O", "O", "O", "O", "O", "O", "O", "O", "O", "O", "O", "O", "O", "Ga", "Ga", "Ga", "Ga", "Ga", "Ga", "Ga", "Ga", "O", "O", "O", "O", "O", "O", "O", "O", "Ga", "Ga", "Ga", "Ga", "Ga", "Ga", "Ga", "Ga", "O", "O", "O", "O", "O", "O", "O", "O", "O", "O", "O", "O", "O", "O", "O", "O", "Ga", "Ga", "Ga", "Ga", "Ga", "Ga", "Ga", "Ga", "O", "O", "O", "O", "O", "O", "O", "O", "Ga", "Ga", "Ga", "Ga", "Ga", "O", "Ga", "O", "Ga", "O", "O", "O", "O", "Ga", "O", "O", "O", "O", "Ga", "O", "O", "Ga", "Nb", "Ga", "O", "O", "O", "O", "Nb", "Nb", "Nb", "Nb", "Ir", "Ir", "Nb", "Ir", "Ir", "Ir", "Ir", "Ir", "Ir", "Ir", "Ir", "Ir", "Ir", "Ir", "Ir", "Ir", "Nb", "Nb", "Nb", "Nb", "Nb", "Ir", "Ir", "Ir", "Ir", "Ir", "Ir", "Ir", "Ir", "Ir", "Ir", "Ir", "Ir", "Ir", "Ir", "Ir", "Nb", "Nb", "Nb", "Nb", "Nb", "Ir", "Ir", "Ir", "Ir", "Ir"], "cartesian_positions_angstrom": [[1.567, 6.948, -15.916], [-2.117, 8.143, -15.89], [-4.552, 6.927, -15.853], [-0.97, 5.747, -15.874], [-2.082, 2.25, -15.82], [5.12, 5.738, -15.821], [0.385, 3.493, -15.79], [-3.363, 4.572, -15.77], [2.717, 4.616, -15.753], [0.312, 9.299, -15.735], [-1.512, 3.93, -13.965], [0.375, 7.39, -13.836], [-3.349, 7.212, -13.735], [-1.457, 7.053, -14.199], [-1.51, 10.083, -13.552], [-1.448, 1.363, -13.365], [1.339, 4.37, -13.343], [-4.426, 4.45, -13.269], [-0.112, 11.468, -12.971], [3.34, 5.755, -12.972], [0.512, 5.896, -12.751], [2.967, 3.075, -12.828], [-3.077, 3.01, -12.818], [0.003, 2.917, -12.78], [0.063, 8.897, -12.743], [-3.398, 5.832, -12.54], [-1.518, 1.575, -11.096], [1.545, 4.27, -11.024], [1.479, 10.052, -10.953], [-1.532, 10.016, -11.021], [-1.523, 7.448, -10.88], [1.551, 7.524, -10.824], [-1.511, 4.164, -10.816], [-3.027, 8.685, -10.768], [1.495, 1.717, -10.82], [-3.038, 2.948, -10.764], [-0.016, 8.672, -10.745], [0.002, 2.943, -10.749], [4.554, 5.798, -10.064], [1.524, 5.87, -10.046], [-4.558, 5.872, -10.033], [-1.525, 5.823, -10.021], [3.054, 5.844, -9.002], [-0.023, 0.044, -9.001], [0.013, 5.844, -8.985], [-3.049, 5.852, -8.972], [3.045, 2.96, -8.843], [-3.025, 2.901, -8.837], [-0.01, 8.758, -8.831], [-0.005, 2.908, -8.832], [1.522, 8.747, -7.825], [1.524, 2.94, -7.82], [-1.523, 8.754, -7.802], [-1.518, 2.952, -7.802], [-0.003, 11.56, -7.048], [3.042, 5.754, -7.047], [0.007, 5.753, -7.046], [-3.043, 5.752, -7.04], [-4.56, 4.547, -6.946], [1.524, 4.549, -6.942], [-1.517, 4.559, -6.935], [4.557, 4.553, -6.928], [1.523, 7.148, -6.868], [-4.559, 7.15, -6.866], [-1.519, 7.149, -6.863], [4.558, 7.152, -6.862], [-3.041, 5.971, -5.032], [0.004, 0.164, -5.031], [0.002, 5.972, -5.033], [3.035, 5.972, -5.03], [-3.038, 8.578, -4.931], [0.0, 2.77, -4.931], [0.0, 8.578, -4.931], [3.038, 8.578, -4.931], [-1.519, 7.369, -4.864], [1.519, 1.561, -4.864], [1.519, 7.369, -4.864], [-1.519, 1.561, -4.864], [-3.038, 4.38, -4.054], [0.0, 10.188, -4.054], [0.0, 4.38, -4.054], [3.038, 4.38, -4.054], [-1.519, 4.423, -3.02], [-4.557, 4.423, -3.02], [1.519, 4.423, -3.02], [4.557, 4.423, -3.02], [-1.519, 7.234, -2.931], [-4.557, 7.234, -2.931], [1.519, 7.234, -2.931], [4.557, 7.234, -2.931], [0.0, 7.276, -1.897], [-3.038, 7.276, -1.897], [3.038, 7.276, -1.897], [0.0, 1.469, -1.897], [-1.519, 4.288, -1.087], [1.519, 10.096, -1.087], [1.519, 4.288, -1.087], [-1.519, 10.096, -1.087], [0.0, 3.079, -1.02], [-3.038, 3.079, -1.02], [3.038, 3.079, -1.02], [0.0, 8.886, -1.02], [0.0, 5.69, -0.913], [-3.038, 5.69, -0.913], [3.038, 5.69, -0.913], [0.0, 11.498, -0.913], [-1.519, 4.504, 0.913], [-4.557, 4.504, 0.913], [1.519, 4.504, 0.913], [4.557, 4.504, 0.913], [-1.519, 7.116, 1.02], [-4.557, 7.116, 1.02], [1.519, 7.116, 1.02], [4.557, 7.116, 1.02], [0.0, 5.907, 1.087], [-3.038, 5.907, 1.087], [3.038, 5.907, 1.087], [0.0, 0.099, 1.087], [-1.519, 2.918, 1.897], [1.519, 8.726, 1.897], [1.519, 2.918, 1.897], [-1.519, 8.726, 1.897], [0.0, 2.961, 2.931], [-3.038, 2.961, 2.931], [3.038, 2.961, 2.931], [0.0, 8.769, 2.931], [0.0, 5.772, 3.02], [-3.038, 5.772, 3.02], [3.038, 5.772, 3.02], [0.0, 11.58, 3.02], [1.519, 5.814, 4.054], [-1.519, 5.814, 4.054], [4.557, 5.814, 4.054], [-4.557, 5.814, 4.054], [0.0, 2.826, 4.864], [3.038, 8.634, 4.864], [-3.038, 8.634, 4.864], [0.0, 8.634, 4.864], [1.519, 1.616, 4.931], [-1.519, 1.616, 4.931], [-1.519, 7.424, 4.931], [1.519, 7.424, 4.931], [1.516, 4.23, 5.044], [-1.516, 4.227, 5.044], [-1.52, 10.041, 5.041], [1.521, 10.038, 5.042], [3.016, 3.045, 6.862], [0.012, 8.862, 6.865], [-3.022, 3.043, 6.878], [-0.004, 3.029, 6.876], [-3.033, 5.645, 6.967], [-0.008, 5.649, 6.971], [0.02, 11.495, 6.978], [3.029, 5.658, 7.006], [4.57, 4.472, 6.998], [-4.548, 4.448, 7.036], [1.499, 4.445, 7.036], [-1.512, 4.434, 7.06], [-3.057, 7.261, 7.819], [0.014, 7.266, 7.843], [3.062, 7.276, 7.883], [-0.019, 1.466, 7.9], [-1.539, 7.272, 8.83], [1.53, 7.309, 8.874], [-1.501, 10.188, 8.893], [1.529, 1.501, 8.933], [-1.518, 1.526, 8.977], [-4.511, 4.375, 8.978], [1.442, 4.247, 8.976], [-1.494, 4.235, 9.022], [3.026, 4.468, 9.843], [-0.0, 10.158, 9.957], [-3.016, 4.291, 10.032], [-0.01, 4.267, 10.128], [-1.403, 7.272, 10.734], [0.014, 8.546, 10.751], [-4.582, 7.081, 10.81], [2.948, 5.993, 10.828], [1.43, 7.212, 10.85], [-0.022, 5.919, 10.883], [-0.032, 0.131, 10.9], [-2.944, 5.926, 10.938], [-2.866, 8.783, 10.922], [4.495, 7.118, 10.964], [2.991, 8.626, 11.178], [-0.004, 2.732, 11.29], [-4.152, 7.347, 12.624], [-1.502, 7.439, 12.746], [-2.69, 8.981, 12.763], [1.226, 7.461, 12.781], [4.142, 7.054, 12.897], [2.852, 8.494, 13.229], [-2.769, 5.862, 13.297], [0.407, 2.451, 13.321], [-1.725, 4.204, 13.351], [-4.39, 4.864, 13.488], [4.469, 4.478, 13.597], [1.884, 3.788, 13.763], [0.127, 7.437, 14.353], [4.064, 6.142, 14.639], [-4.83, 5.029, 15.422], [-1.337, 3.972, 15.431], [-1.149, 9.539, 15.542], [-0.051, 1.634, 15.594], [2.307, 2.954, 15.594], [1.341, 5.558, 15.595], [2.376, 8.329, 15.664], [-2.371, 6.47, 15.624], [-3.055, 4.544, 17.378], [0.603, 3.469, 17.445], [3.062, 4.6, 17.532], [5.438, 5.695, 17.505], [0.587, 9.184, 17.56], [-0.63, 5.744, 17.541], [-4.28, 6.884, 17.506], [-1.805, 2.244, 17.569], [-1.834, 8.079, 17.638], [1.801, 6.875, 17.722], [2.442, 2.83, 19.485], [-4.914, 5.133, 19.49], [-0.003, 7.464, 19.551], [-1.223, 3.991, 19.494], [3.631, 6.325, 19.549], [-1.231, 9.805, 19.593], [-2.465, 6.29, 19.537], [2.432, 8.661, 19.567], [1.196, 5.117, 19.6], [0.006, 1.669, 19.532], [-1.842, 8.049, 21.552], [-3.051, 4.57, 21.564], [1.819, 6.885, 21.558], [0.582, 3.401, 21.569], [5.475, 5.747, 21.564], [3.027, 4.56, 21.557], [-4.261, 6.897, 21.535], [0.603, 9.22, 21.557], [-0.63, 5.725, 21.552], [-1.829, 2.259, 21.534], [2.39, 2.807, 23.611], [-4.866, 5.162, 23.593], [-0.041, 7.472, 23.608], [-1.237, 3.999, 23.586], [3.629, 6.303, 23.565], [-1.202, 9.809, 23.554], [-2.429, 6.323, 23.54], [2.442, 8.632, 23.563], [1.213, 5.157, 23.587], [-0.03, 1.664, 23.592]]}}, {"contact_face": "(111)", "contact_strains_percent": [5.3, -4.6], "area_angstrom2": 52.9, "formula": "Ga51Ir36Nb14O82", "electron_barrier_eV": 0.84, "hole_barrier_eV": 3.35, "interface_energy_J_per_m2": 1.28, "rough_electron_barriers_at_the_semiconductors_upper_and_lower_faces_from_the_field_in_its_middle_eV": [0.77, 0.91], "k_mesh": [6, 4, 1], "largest_force_eV_per_angstrom": 0.065, "relaxation_settled": true, "thickest_mixed_layer_angstrom": 0.3, "contact_atoms": 50, "contact_atoms_over_3.6_angstrom_from_the_semiconductors": 32, "structure_from_the_learned_potential": {"lattice_angstrom": [[0.0, 5.808, 0.0], [-9.115, 0.0, 0.0], [-2.268, -2.71, 41.383]], "species": ["Nb", "Ir", "Nb", "Ir", "Ir", "Ir", "Ir", "Ir", "Ir", "Ir", "Ir", "Ir", "Ir", "Ir", "Nb", "Nb", "O", "O", "Ga", "O", "O", "Nb", "O", "O", "O", "Ga", "O", "O", "Ga", "O", "O", "Ga", "Ga", "Ga", "Ga", "O", "O", "O", "O", "O", "O", "Ga", "Ga", "Ga", "Ga", "Ga", "Ga", "O", "O", "O", "O", "O", "O", "O", "O", "O", "O", "O", "O", "Ga", "Ga", "Ga", "Ga", "Ga", "Ga", "O", "O", "O", "O", "O", "O", "Ga", "Ga", "Ga", "Ga", "Ga", "Ga", "O", "O", "O", "O", "O", "O", "O", "O", "O", "O", "O", "O", "Ga", "Ga", "Ga", "Ga", "Ga", "Ga", "O", "O", "O", "O", "O", "O", "Ga", "Ga", "Ga", "Ga", "Ga", "Ga", "O", "O", "O", "O", "O", "O", "O", "O", "O", "O", "O", "O", "Ga", "Ga", "Ga", "Ga", "Ga", "Ga", "O", "O", "O", "O", "O", "O", "Ga", "Ga", "Ga", "Ga", "O", "O", "Ga", "Ga", "O", "O", "O", "O", "O", "O", "O", "O", "Ga", "Ga", "Nb", "O", "Nb", "Nb", "Ir", "Ir", "Ir", "Ir", "Ir", "Ir", "Ir", "Ir", "Ir", "Ir", "Nb", "Ir", "Nb", "Ir", "Nb", "Nb", "Ir", "Ir", "Ir", "Ir", "Ir", "Ir", "Nb", "Nb", "Ir", "Ir", "Ir", "Ir", "Ir", "Ir"], "cartesian_positions_angstrom": [[-6.323, 4.974, -17.267], [-8.578, 3.483, -17.233], [-1.785, 2.052, -17.208], [-4.009, 0.571, -17.231], [-1.81, 4.722, -17.189], [-8.725, 0.464, -17.17], [-6.354, 1.816, -17.192], [-4.181, 3.365, -17.098], [-6.868, 3.478, -15.177], [-0.091, 2.06, -15.086], [-2.304, 0.459, -15.104], [-7.124, 0.433, -15.035], [-4.67, 5.031, -15.011], [-2.577, 3.381, -15.002], [-0.142, 4.559, -14.414], [-4.722, 1.955, -14.236], [-8.017, 5.612, -13.178], [-4.797, 0.219, -13.126], [-1.622, 1.505, -13.013], [-0.19, 3.05, -13.014], [-3.158, 2.696, -12.947], [-6.267, 4.764, -12.847], [-5.931, 2.813, -12.784], [-1.445, 1.483, -11.131], [-7.462, 4.258, -11.035], [-9.078, 2.928, -10.93], [-1.544, 4.148, -10.981], [-4.697, 4.312, -11.019], [-3.156, 3.044, -10.912], [-7.612, 1.616, -10.926], [-4.512, 1.654, -10.817], [-6.069, 2.723, -10.723], [-1.512, 5.74, -10.042], [-7.604, 0.028, -9.972], [-4.544, 0.032, -9.957], [-0.017, 0.001, -9.002], [-3.0, 0.028, -8.995], [-6.085, 0.071, -8.962], [-9.108, 2.9, -8.97], [-3.04, 2.934, -8.952], [-6.085, 2.935, -8.844], [-1.516, 2.927, -7.907], [-4.533, 2.921, -7.845], [-7.627, 2.922, -7.84], [-0.011, 5.742, -7.026], [-3.023, 5.74, -7.03], [-6.078, 5.73, -7.022], [-4.544, 4.539, -6.991], [-1.513, 4.519, -6.994], [-7.612, 4.535, -6.981], [-1.514, 1.348, -6.91], [-4.541, 1.334, -6.89], [-7.615, 1.334, -6.887], [-3.029, 0.153, -5.06], [-0.008, 0.155, -5.054], [-6.076, 0.152, -5.061], [-3.038, 2.77, -4.931], [0.0, 2.77, -4.931], [-6.076, 2.77, -4.931], [-1.519, 1.561, -4.864], [-7.596, 1.561, -4.864], [-4.557, 1.561, -4.864], [-3.038, 4.38, -4.054], [0.0, 4.38, -4.054], [-6.076, 4.38, -4.054], [-1.519, 4.423, -3.02], [-7.596, 4.423, -3.02], [-4.557, 4.423, -3.02], [-1.519, 1.426, -2.931], [-7.596, 1.426, -2.931], [-4.557, 1.426, -2.931], [0.0, 1.469, -1.897], [-6.076, 1.469, -1.897], [-3.038, 1.469, -1.897], [-1.519, 4.288, -1.087], [-7.596, 4.288, -1.087], [-4.557, 4.288, -1.087], [0.0, 3.079, -1.02], [-6.076, 3.079, -1.02], [-3.038, 3.079, -1.02], [0.0, 5.69, -0.913], [-6.076, 5.69, -0.913], [-3.038, 5.69, -0.913], [-1.519, 4.504, 0.913], [-7.596, 4.504, 0.913], [-4.557, 4.504, 0.913], [-1.519, 1.308, 1.02], [-7.596, 1.308, 1.02], [-4.557, 1.308, 1.02], [0.0, 0.099, 1.087], [-6.076, 0.099, 1.087], [-3.038, 0.099, 1.087], [-1.519, 2.918, 1.897], [-7.596, 2.918, 1.897], [-4.557, 2.918, 1.897], [0.0, 2.961, 2.931], [-6.076, 2.961, 2.931], [-3.038, 2.961, 2.931], [0.0, 5.772, 3.02], [-6.076, 5.772, 3.02], [-3.038, 5.772, 3.02], [-7.596, 0.006, 4.054], [-4.557, 0.006, 4.054], [-1.519, 0.006, 4.054], [0.0, 2.826, 4.864], [-6.076, 2.826, 4.864], [-3.038, 2.826, 4.864], [-7.596, 1.616, 4.931], [-4.557, 1.616, 4.931], [-1.519, 1.616, 4.931], [-7.609, 4.236, 5.067], [-4.548, 4.235, 5.065], [-1.516, 4.233, 5.06], [-6.079, 3.053, 6.878], [-3.013, 3.044, 6.895], [-0.025, 3.038, 6.903], [-6.078, 5.659, 6.979], [-3.013, 5.645, 7.018], [-0.028, 5.668, 7.018], [-4.559, 4.456, 7.031], [-7.607, 4.464, 7.031], [-1.51, 4.434, 7.044], [-3.012, 1.461, 7.846], [-6.094, 1.466, 7.834], [-0.018, 1.466, 7.896], [-4.543, 1.474, 8.853], [-7.603, 1.482, 8.899], [-7.613, 4.33, 8.957], [-4.547, 4.302, 8.97], [-1.539, 1.514, 9.004], [-1.499, 4.331, 9.058], [-6.093, 4.311, 9.978], [-3.05, 4.345, 9.998], [-9.069, 4.402, 10.049], [-4.667, 1.469, 10.736], [-6.102, 2.709, 10.866], [-6.06, 0.092, 10.902], [-1.505, 1.3, 10.91], [-7.512, 1.385, 10.848], [-9.064, 0.204, 10.962], [-3.157, 0.114, 11.035], [-3.139, 2.821, 11.101], [-8.913, 2.891, 11.139], [-4.612, 1.408, 12.759], [-1.417, 1.797, 12.773], [-7.419, 1.54, 13.103], [-2.003, 4.96, 13.136], [-8.902, 2.828, 13.07], [-3.051, 2.6, 13.102], [-4.036, 5.29, 13.174], [-5.639, 4.127, 13.234], [-5.888, 2.265, 14.352], [-1.351, 5.142, 14.914], [-5.884, 4.917, 15.175], [-8.003, 0.768, 15.17], [-8.221, 3.611, 15.292], [-3.538, 3.526, 15.304], [-1.308, 1.968, 15.306], [-3.73, 0.696, 15.447], [-6.381, 0.748, 17.292], [-1.875, 3.67, 17.407], [-8.749, 5.189, 17.401], [-6.535, 3.561, 17.434], [-8.774, 2.063, 17.429], [-1.989, 0.658, 17.498], [-4.244, 4.952, 17.538], [-4.212, 2.264, 17.56], [-7.175, 5.167, 19.577], [-2.625, 2.248, 19.662], [-0.323, 3.655, 19.67], [-4.9, 0.734, 19.709], [-0.391, 0.679, 19.719], [-4.976, 3.587, 19.785], [-7.208, 2.126, 19.684], [-2.646, 5.027, 19.716], [-5.661, 2.047, 22.038], [-1.083, 4.958, 22.01], [-7.943, 0.651, 21.924], [-3.393, 3.557, 21.954], [-7.858, 3.64, 21.856], [-3.308, 0.718, 21.903], [-5.623, 5.104, 21.937], [-1.057, 2.182, 21.91]]}, "structure_relaxed_in_r2scan": {"lattice_angstrom": [[0.0, 5.808, 0.0], [-9.115, 0.0, 0.0], [-2.221, -2.718, 41.321]], "species": ["Nb", "Ir", "Nb", "Ir", "Ir", "Ir", "Ir", "Ir", "Ir", "Ir", "Ir", "Ir", "Ir", "Ir", "Nb", "Nb", "O", "O", "Ga", "O", "O", "Nb", "O", "O", "O", "Ga", "O", "O", "Ga", "O", "O", "Ga", "Ga", "Ga", "Ga", "O", "O", "O", "O", "O", "O", "Ga", "Ga", "Ga", "Ga", "Ga", "Ga", "O", "O", "O", "O", "O", "O", "O", "O", "O", "O", "O", "O", "Ga", "Ga", "Ga", "Ga", "Ga", "Ga", "O", "O", "O", "O", "O", "O", "Ga", "Ga", "Ga", "Ga", "Ga", "Ga", "O", "O", "O", "O", "O", "O", "O", "O", "O", "O", "O", "O", "Ga", "Ga", "Ga", "Ga", "Ga", "Ga", "O", "O", "O", "O", "O", "O", "Ga", "Ga", "Ga", "Ga", "Ga", "Ga", "O", "O", "O", "O", "O", "O", "O", "O", "O", "O", "O", "O", "Ga", "Ga", "Ga", "Ga", "Ga", "Ga", "O", "O", "O", "O", "O", "O", "Ga", "Ga", "Ga", "Ga", "O", "O", "Ga", "Ga", "O", "O", "O", "O", "O", "O", "O", "O", "Ga", "Ga", "Nb", "O", "Nb", "Nb", "Ir", "Ir", "Ir", "Ir", "Ir", "Ir", "Ir", "Ir", "Ir", "Ir", "Nb", "Ir", "Nb", "Ir", "Nb", "Nb", "Ir", "Ir", "Ir", "Ir", "Ir", "Ir", "Nb", "Nb", "Ir", "Ir", "Ir", "Ir", "Ir", "Ir"], "cartesian_positions_angstrom": [[-6.329, 4.939, -17.209], [-8.602, 3.541, -17.166], [-1.79, 2.036, -17.14], [-4.029, 0.6, -17.197], [-1.851, 4.76, -17.174], [-8.713, 0.463, -17.161], [-6.386, 1.828, -17.225], [-4.18, 3.345, -17.071], [-6.884, 3.421, -15.119], [-0.116, 2.056, -15.079], [-2.32, 0.449, -15.042], [-7.138, 0.461, -15.051], [-4.683, 5.034, -15.008], [-2.596, 3.364, -14.979], [-0.135, 4.584, -14.475], [-4.719, 1.938, -14.206], [-8.024, 5.622, -13.184], [-4.796, 0.198, -13.1], [-1.647, 1.522, -12.982], [-0.243, 3.055, -13.01], [-3.163, 2.698, -12.87], [-6.302, 4.77, -12.888], [-5.915, 2.832, -12.752], [-1.426, 1.48, -11.103], [-7.475, 4.267, -11.024], [-9.078, 2.942, -10.954], [-1.54, 4.143, -10.919], [-4.693, 4.304, -10.959], [-3.164, 3.058, -10.914], [-7.608, 1.636, -10.897], [-4.518, 1.66, -10.763], [-6.063, 2.749, -10.729], [-1.508, 5.748, -10.025], [-7.605, 0.038, -9.978], [-4.547, 0.035, -9.938], [-0.009, 0.006, -8.975], [-2.998, 0.034, -8.966], [-6.094, 0.059, -8.939], [-9.104, 2.909, -8.948], [-3.04, 2.936, -8.924], [-6.09, 2.931, -8.826], [-1.512, 2.934, -7.908], [-4.536, 2.924, -7.847], [-7.63, 2.926, -7.839], [-0.008, 5.741, -7.025], [-3.022, 5.739, -7.028], [-6.081, 5.728, -7.021], [-4.545, 4.538, -6.963], [-1.511, 4.52, -6.962], [-7.613, 4.53, -6.942], [-1.512, 1.349, -6.887], [-4.547, 1.333, -6.87], [-7.613, 1.333, -6.864], [-3.03, 0.161, -5.034], [-0.007, 0.163, -5.028], [-6.075, 0.161, -5.036], [-3.038, 2.77, -4.931], [0.0, 2.77, -4.931], [-6.076, 2.77, -4.931], [-1.519, 1.561, -4.864], [-7.596, 1.561, -4.864], [-4.557, 1.561, -4.864], [-3.038, 4.38, -4.054], [0.0, 4.38, -4.054], [-6.076, 4.38, -4.054], [-1.519, 4.423, -3.02], [-7.596, 4.423, -3.02], [-4.557, 4.423, -3.02], [-1.519, 1.426, -2.931], [-7.596, 1.426, -2.931], [-4.557, 1.426, -2.931], [0.0, 1.469, -1.897], [-6.076, 1.469, -1.897], [-3.038, 1.469, -1.897], [-1.519, 4.288, -1.087], [-7.596, 4.288, -1.087], [-4.557, 4.288, -1.087], [0.0, 3.079, -1.02], [-6.076, 3.079, -1.02], [-3.038, 3.079, -1.02], [0.0, 5.69, -0.913], [-6.076, 5.69, -0.913], [-3.038, 5.69, -0.913], [-1.519, 4.504, 0.913], [-7.596, 4.504, 0.913], [-4.557, 4.504, 0.913], [-1.519, 1.308, 1.02], [-7.596, 1.308, 1.02], [-4.557, 1.308, 1.02], [0.0, 0.099, 1.087], [-6.076, 0.099, 1.087], [-3.038, 0.099, 1.087], [-1.519, 2.918, 1.897], [-7.596, 2.918, 1.897], [-4.557, 2.918, 1.897], [0.0, 2.961, 2.931], [-6.076, 2.961, 2.931], [-3.038, 2.961, 2.931], [0.0, 5.772, 3.02], [-6.076, 5.772, 3.02], [-3.038, 5.772, 3.02], [-7.596, 0.006, 4.054], [-4.557, 0.006, 4.054], [-1.519, 0.006, 4.054], [0.0, 2.826, 4.864], [-6.076, 2.826, 4.864], [-3.038, 2.826, 4.864], [-7.596, 1.616, 4.931], [-4.557, 1.616, 4.931], [-1.519, 1.616, 4.931], [-7.607, 4.228, 5.04], [-4.552, 4.227, 5.039], [-1.516, 4.225, 5.031], [-6.079, 3.048, 6.865], [-3.016, 3.045, 6.871], [-0.024, 3.037, 6.883], [-6.079, 5.661, 6.955], [-3.015, 5.649, 6.973], [-0.025, 5.669, 6.986], [-4.558, 4.457, 7.027], [-7.606, 4.462, 7.026], [-1.511, 4.436, 7.042], [-3.013, 1.456, 7.838], [-6.103, 1.459, 7.851], [-0.015, 1.461, 7.901], [-4.54, 1.468, 8.833], [-7.609, 1.479, 8.9], [-7.62, 4.328, 8.933], [-4.537, 4.307, 8.946], [-1.542, 1.504, 8.973], [-1.51, 4.339, 9.021], [-6.091, 4.305, 9.954], [-3.049, 4.349, 9.999], [-9.082, 4.412, 10.027], [-4.664, 1.449, 10.733], [-6.09, 2.707, 10.819], [-6.063, 0.096, 10.83], [-1.504, 1.336, 10.91], [-7.509, 1.374, 10.906], [-9.084, 0.212, 10.921], [-3.144, 0.115, 11.017], [-3.115, 2.798, 11.052], [-8.973, 2.894, 11.098], [-4.629, 1.408, 12.723], [-1.428, 1.812, 12.786], [-7.442, 1.566, 12.958], [-2.031, 4.92, 13.158], [-8.9, 2.833, 13.042], [-3.076, 2.612, 13.07], [-3.982, 5.313, 13.236], [-5.663, 4.218, 13.242], [-5.93, 2.335, 14.297], [-1.35, 5.081, 14.976], [-5.869, 4.901, 15.225], [-7.994, 0.767, 15.145], [-8.194, 3.618, 15.241], [-3.549, 3.471, 15.314], [-1.297, 2.01, 15.309], [-3.711, 0.759, 15.405], [-6.387, 0.762, 17.275], [-1.894, 3.703, 17.382], [-8.728, 5.148, 17.382], [-6.509, 3.501, 17.407], [-8.782, 2.075, 17.355], [-1.965, 0.583, 17.433], [-4.25, 4.982, 17.48], [-4.182, 2.234, 17.589], [-7.155, 5.094, 19.562], [-2.611, 2.185, 19.661], [-0.331, 3.626, 19.636], [-4.902, 0.715, 19.694], [-0.358, 0.677, 19.664], [-4.937, 3.591, 19.747], [-7.203, 2.135, 19.663], [-2.642, 5.04, 19.7], [-5.646, 2.102, 21.993], [-1.066, 5.0, 21.952], [-7.9, 0.66, 21.876], [-3.352, 3.558, 21.92], [-7.866, 3.621, 21.836], [-3.316, 0.719, 21.897], [-5.592, 5.077, 21.905], [-1.024, 2.153, 21.876]]}}], "notes_on_the_results": {"known_limit": "This design's search didn't favour stoichiometric faces.", "notes": ["in cells 1, 2 and 3 one or more of the contact's atoms have at least four O neighbours, as in their oxide, which the mixed layer's thickness can miss; the barrier is that of this reacted interface", "in cells 1, 2 and 3 the two interfaces together hold much more O than the semiconductor's formula gives, as the search could add and remove atoms; a real contact with less O to draw on could have another barrier", "the search could add or remove atoms at the chemical potentials given, as if from a reservoir, and the interface energy includes what that gained; had the two crystals been their only source, with pure elements left over, the same cells would give 3.30 J/m², or less if those elements reacted in turn", "the valence edge is the highest level on the k-mesh, without spin–orbit coupling, so the gap and the hole barrier may be a little over this method's converged values"]}, "run_times": ["structure search with the learned potential PET-MAD, 3 runs (183 to 248 atoms): 701 to 1,272 s each on 16 vCPUs (AMD EPYC, Intel Xeon).", "r²SCAN relaxation, 3 runs (183 to 248 atoms): 314 to 1,848 s each on 16 vCPUs (AMD EPYC, Intel Xeon).", "r²SCAN single point (246 atoms): 427 s on 60 vCPUs (AMD EPYC).", "r²SCAN single point (248 atoms): 310 s on 60 vCPUs (AMD EPYC).", "r²SCAN single point (183 atoms): 441 s on 16 vCPUs (AMD EPYC)."]}